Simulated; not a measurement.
{"formula": "TiNi", "space_group": "Pm-3m", "property": "a calculation that gave no result", "of": "relaxed structure and ground state", "method": {"name": "PBE0", "program": "dft", "in_general": "The crystal is relaxed with density functional theory in a plane-wave PAW code, using PBE0, a hybrid functional with a quarter of exact exchange, with spin. DFT starts from a learned potential's guess (PET-MAD or PET-OMat) where that lies near the starting structure, and from the starting structure too where the guess goes far. A few collinear magnetic orders are tried wherever a moment survives, and the relaxation keeps the starting symmetry unless such an order lowers it. All this is at 0 K, for perfectly ordered crystals, without zero-point energy, spin–orbit coupling, a Hubbard U or long-range dispersion forces. Here r²SCAN relaxes each crystal first and searches its magnetic orders. PBE0 then relaxes it again on a coarser k-mesh, and its energy is corrected to the usual mesh by the change that r²SCAN shows between the two. In HSE06, where we tested it, that leaves an error of about 2 meV per atom in an insulator, and up to 20 in a metal. Where both functionals give a crystal no moments and a gap of over 0.15 eV, and r²SCAN shows that the coarser mesh displaces its structure, that is corrected in the same way."}, "notes": ["Its times may leave out other runs that it had begun."], "structure": {"relaxed_in": null, "starting_structure": "a calculated one from the Materials Project", "before_relaxation": {"space_group": "Pm-3m", "cell": {"a": 2.988}, "sites": [["Ti", "1a", 0, 0, 0], ["Ni", "1b", 0.5, 0.5, 0.5]]}}, "notes_on_the_results": {"notes": ["The electrons lost their state as the crystal relaxed in PBE0."]}, "run_times": {"this_calculation": ["r²SCAN single point, 12 runs: from 3 s (2 atoms, 2,048 k-points, light settings) to 9 s (4 atoms, 1,024 k-points, spin-polarised, light settings) on 4 vCPUs (AMD EPYC), summing to 65 s.", "r²SCAN relaxation, 3 runs (2 atoms, 4 steps): from 7 s (8,788 k-points) to 10 s (3,456 k-points, spin-polarised) on 4 vCPUs (AMD EPYC), summing to 25 s.", "PBE0 single point, 2 runs (2 atoms, 1,458 k-points): 56 s and 79 s (spin-polarised) on 16 vCPUs.", "PBE0 single point (2 atoms, 1,458 k-points, spin-polarised): 21 s on 16 vCPUs (AMD EPYC).", "PBE0 relaxation, 2 runs (2 atoms, 1,458 k-points, spin-polarised, 3 steps): 2.1 to 8.9 min each on 16 vCPUs.", "Together these used 3.7 vCPU-hours."]}}